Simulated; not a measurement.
{"material": "amorphous Be₀.₈Hf₀.₂O₁.₂ on InGaAs₂", "family": "amorphous insulators on silicon, germanium and other cubic channels", "design": {"channel": "InGaAs2", "host": "Be", "guest": "Hf", "share": 0.2, "nitrogen": 0}, "what": "one cell of amorphous Be₀.₈Hf₀.₂O₁.₂", "formula": "Be48Hf12O72", "method": "Quenched from the melt with the learned potential PET-MAD, which also gave the vibrations, and relaxed with its cell in r²SCAN (our DFT code). The gap with vibrations is from one snapshot, so its difference from the gap at rest is noisy. A gap is at Γ. It passes over one filled level for every 20 anions, and up to as many empty ones that are spread over fewer than ten atoms. The optical permittivity is from r²SCAN in VASP.", "check_against_measurements": {"summary": "This method failed its check, against internal photoemission from one group on 12 channels and photoemission from seven groups on silicon. Between channels, a change in the insulator's conduction edge over the channel's valence edge was 0.68 eV off (root mean square), where 0.5 was allowed and predicting no change gives 0.70. A change of insulator was 0.69 eV off for electrons, against 0.64, and 0.87 for holes, against 0.92. Without silica, both were about twice as far off as predicting no change. Against internal photoemission, the conduction edges of insulators other than silica lay 0.5 eV too low on silicon, on average, and 0.5 eV too high on germanium. Barriers for holes were 0.7 eV too high on average, and Al₂O₃'s and HfO₂'s on silicon 0.9 to 2.3 eV too high. Nine of the alloy channels weren't compared, SiGe among them. The channel's gap, which the barrier for electrons subtracts, is unchecked, as are the density, the permittivity and the bonds.", "properties": {}}, "caveats": ["By our own rule, a cell is partly crystallised if its cations' strongest Bragg peak is over half a perfect crystal's. Glassy ones have 0.15 to 0.4 of it, and some lie between.", "The hybrid's gaps of these glasses can miss those of real films by about 2 eV either way. Silica's is 9.9 eV against a measured 8.9 (Afanas'ev and Stesmans, 2000)."], "quench_ps": 15.0, "partly_crystallised": false, "density_g_cm3": 4.851, "optical_permittivity_zz": 3.152, "gap_ev": {"r2scan": 5.398, "hse06": 6.545, "dielectric_dependent_pbe0": 7.967, "dielectric_dependent_pbe0_with_vibrations": 7.265}, "cations": {"Be": {"anions_around": 3.646, "median_bond_angstrom": 1.605}, "Hf": {"anions_around": 7.083, "median_bond_angstrom": 2.143}}, "largest_force_left_ev_angstrom": 0.03, "structure_from_learned_potential": {"lattice_angstrom": [[10.894, 0.0, 0.0], [0.0, 10.894, 0.0], [0.0, 0.0, 10.894]], "sites_fractional": [["O", 0.5791, 0.7769, 0.098], ["Be", 0.3492, 0.0556, 0.0909], ["Be", 0.9324, 0.6978, 0.5148], ["Hf", 0.8669, 0.8723, 0.2979], ["O", 0.4296, 0.4131, 0.4762], ["O", 0.9136, 0.0875, 0.3006], ["O", 0.2305, 0.446, 0.0258], ["O", 0.1023, 0.4207, 0.2434], ["Be", 0.3017, 0.8745, 0.6202], ["O", 0.8, 0.1488, 0.5069], ["Be", 0.4117, 0.4229, 0.3351], ["O", 0.6526, 0.9207, 0.2594], ["O", 0.7738, 0.1117, 0.1095], ["Be", 0.227, 0.0487, 0.7404], ["O", 0.4613, 0.8324, 0.8731], ["O", 0.9887, 0.802, 0.429], ["Hf", 0.0313, 0.5531, 0.6878], ["Hf", 0.0332, 0.238, 0.5546], ["Be", 0.9399, 0.9228, 0.0066], ["O", 0.7502, 0.9137, 0.4609], ["O", 0.0116, 0.3542, 0.7113], ["O", 0.3734, 0.0775, 0.3], ["Be", 0.0879, 0.5248, 0.9845], ["O", 0.9775, 0.1313, 0.7103], ["O", 0.2046, 0.1911, 0.7327], ["Be", 0.494, 0.0497, 0.5961], ["O", 0.8489, 0.5121, 0.7411], ["O", 0.6121, 0.0524, 0.6866], ["Be", 0.0424, 0.0851, 0.9383], ["Be", 0.3784, 0.9365, 0.3639], ["Be", 0.5242, 0.579, 0.3012], ["Be", 0.3064, 0.6098, 0.7043], ["O", 0.6521, 0.1336, 0.9063], ["Hf", 0.5072, 0.0261, 0.8395], ["Be", 0.5166, 0.5463, 0.8683], ["O", 0.2113, 0.5345, 0.6347], ["Be", 0.9281, 0.3129, 0.9884], ["Be", 0.7946, 0.5849, 0.2135], ["O", 0.2486, 0.9405, 0.0845], ["Be", 0.3562, 0.5221, 0.9807], ["O", 0.0256, 0.0388, 0.0779], ["O", 0.8264, 0.7091, 0.2663], ["Be", 0.6672, 0.664, 0.4645], ["Be", 0.6555, 0.3559, 0.3443], ["Be", 0.5959, 0.4485, 0.1164], ["O", 0.3819, 0.5795, 0.3135], ["O", 0.3781, 0.5917, 0.8364], ["Hf", 0.7855, 0.1074, 0.7759], ["O", 0.1614, 0.9434, 0.6518], ["Be", 0.8074, 0.0157, 0.5373], ["O", 0.6694, 0.9143, 0.895], ["O", 0.0333, 0.8316, 0.9319], ["O", 0.8231, 0.3005, 0.8925], ["Be", 0.6304, 0.9453, 0.3956], ["O", 0.9286, 0.316, 0.4292], ["Be", 0.072, 0.2331, 0.7847], ["Be", 0.1672, 0.9772, 0.5138], ["Be", 0.926, 0.4607, 0.4021], ["Be", 0.1796, 0.3262, 0.3422], ["Be", 0.6429, 0.6633, 0.0347], ["O", 0.6623, 0.3641, 0.4853], ["Be", 0.3382, 0.7164, 0.3273], ["O", 0.507, 0.9743, 0.4541], ["O", 0.8429, 0.883, 0.1027], ["O", 0.0833, 0.9317, 0.2762], ["O", 0.5567, 0.4408, 0.2723], ["O", 0.1463, 0.1898, 0.2729], ["O", 0.9888, 0.7384, 0.671], ["O", 0.4145, 0.8252, 0.2667], ["Be", 0.4559, 0.1046, 0.4089], ["Be", 0.1761, 0.8991, 0.9479], ["O", 0.1975, 0.7101, 0.31], ["O", 0.4428, 0.2094, 0.8463], ["Hf", 0.0058, 0.9083, 0.7495], ["O", 0.4951, 0.4603, 0.9892], ["Be", 0.0583, 0.0787, 0.3306], ["O", 0.1047, 0.6446, 0.0772], ["O", 0.3593, 0.6335, 0.0827], ["O", 0.3227, 0.7488, 0.6815], ["O", 0.6248, 0.6568, 0.8904], ["O", 0.0912, 0.5924, 0.8584], ["O", 0.9101, 0.0145, 0.8906], ["O", 0.8387, 0.9472, 0.6612], ["O", 0.2916, 0.1809, 0.0936], ["O", 0.9891, 0.4377, 0.0331], ["Be", 0.8392, 0.1992, 0.3695], ["O", 0.3777, 0.0005, 0.6933], ["Be", 0.1264, 0.9721, 0.1519], ["O", 0.5933, 0.581, 0.554], ["Be", 0.5698, 0.7959, 0.2476], ["Be", 0.7494, 0.8315, 0.6065], ["Hf", 0.1425, 0.2899, 0.0945], ["O", 0.946, 0.2631, 0.1344], ["O", 0.8673, 0.4774, 0.2703], ["O", 0.1778, 0.3352, 0.49], ["Be", 0.7305, 0.2647, 0.5571], ["O", 0.7241, 0.2481, 0.2935], ["O", 0.0576, 0.2301, 0.9306], ["O", 0.2771, 0.9007, 0.4663], ["O", 0.599, 0.689, 0.3427], ["O", 0.315, 0.3363, 0.2785], ["Hf", 0.6956, 0.6019, 0.7075], ["Be", 0.2976, 0.19, 0.2471], ["Be", 0.9124, 0.1234, 0.1574], ["O", 0.7523, 0.276, 0.6944], ["Be", 0.607, 0.797, 0.8387], ["O", 0.4744, 0.0023, 0.0435], ["Be", 0.262, 0.4141, 0.5814], ["Be", 0.4203, 0.3, 0.5587], ["Be", 0.9554, 0.4098, 0.1798], ["O", 0.7846, 0.7014, 0.5424], ["O", 0.6908, 0.5614, 0.1151], ["O", 0.5934, 0.4593, 0.7768], ["Be", 0.3316, 0.2515, 0.7615], ["Be", 0.8541, 0.3648, 0.7635], ["Hf", 0.6033, 0.3141, 0.8978], ["O", 0.6442, 0.3188, 0.0767], ["Be", 0.5585, 0.4527, 0.519], ["O", 0.4632, 0.175, 0.526], ["Be", 0.7189, 0.232, 0.1558], ["Hf", 0.3928, 0.8112, 0.0559], ["Hf", 0.2154, 0.5655, 0.1919], ["O", 0.0837, 0.0792, 0.4732], ["Be", 0.1095, 0.812, 0.3541], ["Be", 0.1146, 0.7082, 0.9442], ["O", 0.9695, 0.5543, 0.503], ["O", 0.6533, 0.7842, 0.702], ["Hf", 0.6781, 0.9647, 0.0715], ["Be", 0.3539, 0.7475, 0.8214], ["O", 0.1534, 0.011, 0.8652], ["O", 0.3568, 0.3508, 0.6706], ["O", 0.2502, 0.7797, 0.9216]]}, "structure_after_r2scan": {"lattice_angstrom": [[10.553, -0.111, -0.027], [-0.111, 11.081, 0.005], [-0.027, 0.005, 10.91]], "sites_fractional": [["O", 0.5832, 0.7772, 0.0959], ["Be", 0.3569, 0.0527, 0.1146], ["Be", 0.9438, 0.7058, 0.5235], ["Hf", 0.8757, 0.8751, 0.2995], ["O", 0.4224, 0.4141, 0.476], ["O", 0.9087, 0.0891, 0.3016], ["O", 0.2327, 0.4474, 0.0246], ["O", 0.1073, 0.4165, 0.2467], ["Be", 0.2877, 0.8739, 0.6161], ["O", 0.7954, 0.1497, 0.5132], ["Be", 0.4145, 0.4212, 0.3322], ["O", 0.6553, 0.9189, 0.2594], ["O", 0.7673, 0.1154, 0.1113], ["Be", 0.2198, 0.0469, 0.7311], ["O", 0.4615, 0.8359, 0.8711], ["O", 0.0113, 0.8253, 0.4535], ["Hf", 0.0372, 0.5473, 0.6856], ["Hf", 0.0395, 0.2335, 0.558], ["Be", 0.9393, 0.9269, 0.01], ["O", 0.7527, 0.9164, 0.4608], ["O", 0.0125, 0.3558, 0.7124], ["O", 0.3744, 0.0672, 0.2822], ["Be", 0.0884, 0.5238, 0.9831], ["O", 0.9675, 0.1392, 0.7154], ["O", 0.1975, 0.1884, 0.7229], ["Be", 0.4846, 0.0483, 0.5914], ["O", 0.8481, 0.5085, 0.7304], ["O", 0.6043, 0.0495, 0.6826], ["Be", 0.0431, 0.0871, 0.9373], ["Be", 0.3719, 0.9258, 0.3625], ["Be", 0.5307, 0.5778, 0.2973], ["Be", 0.3126, 0.6132, 0.7019], ["O", 0.6512, 0.1366, 0.9035], ["Hf", 0.4999, 0.0298, 0.8386], ["Be", 0.5221, 0.5512, 0.8692], ["O", 0.2228, 0.5301, 0.6315], ["Be", 0.9244, 0.319, 0.9928], ["Be", 0.8066, 0.5892, 0.2174], ["O", 0.247, 0.9363, 0.0866], ["Be", 0.3589, 0.5261, 0.982], ["O", 0.0263, 0.0445, 0.0783], ["O", 0.8525, 0.7102, 0.2719], ["Be", 0.6712, 0.6644, 0.4629], ["Be", 0.6586, 0.3575, 0.3491], ["Be", 0.6024, 0.4515, 0.1134], ["O", 0.3833, 0.5751, 0.3096], ["O", 0.3817, 0.5989, 0.8349], ["Hf", 0.7803, 0.0974, 0.7717], ["O", 0.1471, 0.9358, 0.65], ["Be", 0.8145, 0.0178, 0.5357], ["O", 0.6727, 0.9224, 0.8891], ["O", 0.0281, 0.831, 0.9396], ["O", 0.8167, 0.3233, 0.8986], ["Be", 0.6296, 0.9432, 0.3939], ["O", 0.9309, 0.3178, 0.436], ["Be", 0.0666, 0.2352, 0.7857], ["Be", 0.1126, 0.9418, 0.5093], ["Be", 0.9315, 0.4614, 0.4069], ["Be", 0.1839, 0.3221, 0.3431], ["Be", 0.6501, 0.6666, 0.0339], ["O", 0.6592, 0.3626, 0.4915], ["Be", 0.3411, 0.7087, 0.3247], ["O", 0.4996, 0.9695, 0.4496], ["O", 0.8444, 0.8869, 0.108], ["O", 0.0806, 0.9316, 0.2748], ["O", 0.5626, 0.4423, 0.2753], ["O", 0.1459, 0.1879, 0.2786], ["O", 0.9859, 0.7318, 0.6791], ["O", 0.4153, 0.8199, 0.2673], ["Be", 0.4542, 0.0967, 0.3973], ["Be", 0.1761, 0.9006, 0.9505], ["O", 0.196, 0.7075, 0.308], ["O", 0.4371, 0.2057, 0.8451], ["Hf", 0.0006, 0.8972, 0.7592], ["O", 0.5001, 0.4685, 0.9897], ["Be", 0.0562, 0.0815, 0.3345], ["O", 0.0997, 0.6436, 0.0748], ["O", 0.3588, 0.6365, 0.0817], ["O", 0.3179, 0.7516, 0.6788], ["O", 0.6337, 0.6639, 0.8899], ["O", 0.0901, 0.5925, 0.8582], ["O", 0.9077, 0.0132, 0.8931], ["O", 0.8408, 0.9455, 0.6595], ["O", 0.2903, 0.1741, 0.0947], ["O", 0.9902, 0.4379, 0.0388], ["Be", 0.8362, 0.2, 0.3742], ["O", 0.3669, 0.0006, 0.6861], ["Be", 0.1256, 0.9755, 0.1522], ["O", 0.5936, 0.5813, 0.5508], ["Be", 0.5738, 0.7942, 0.2451], ["Be", 0.7492, 0.8335, 0.6012], ["Hf", 0.1472, 0.29, 0.0948], ["O", 0.945, 0.264, 0.1364], ["O", 0.8687, 0.477, 0.2753], ["O", 0.1851, 0.3327, 0.4887], ["Be", 0.7247, 0.2632, 0.5648], ["O", 0.7186, 0.247, 0.2977], ["O", 0.0581, 0.2312, 0.931], ["O", 0.255, 0.8905, 0.4545], ["O", 0.607, 0.6884, 0.3385], ["O", 0.3227, 0.3268, 0.2766], ["Hf", 0.6977, 0.6069, 0.7062], ["Be", 0.2969, 0.1873, 0.2459], ["Be", 0.9095, 0.1265, 0.1594], ["O", 0.7405, 0.2718, 0.704], ["Be", 0.61, 0.8027, 0.8348], ["O", 0.4769, 0.0002, 0.0473], ["Be", 0.281, 0.4167, 0.5715], ["Be", 0.4195, 0.2921, 0.5497], ["Be", 0.9564, 0.4075, 0.1845], ["O", 0.7896, 0.7078, 0.539], ["O", 0.6984, 0.5678, 0.1176], ["O", 0.5941, 0.466, 0.7763], ["Be", 0.3302, 0.2477, 0.7561], ["Be", 0.8508, 0.3664, 0.763], ["Hf", 0.6116, 0.3173, 0.8944], ["O", 0.643, 0.3209, 0.0774], ["Be", 0.5558, 0.4527, 0.5248], ["O", 0.4564, 0.1692, 0.5123], ["Be", 0.7125, 0.2331, 0.1592], ["Hf", 0.3918, 0.8113, 0.0538], ["Hf", 0.2102, 0.5678, 0.1907], ["O", 0.0691, 0.0722, 0.4783], ["Be", 0.1361, 0.8219, 0.3634], ["Be", 0.1093, 0.708, 0.9453], ["O", 0.9775, 0.5625, 0.5011], ["O", 0.6522, 0.7864, 0.698], ["Hf", 0.677, 0.9666, 0.0691], ["Be", 0.352, 0.7509, 0.8189], ["O", 0.154, 0.009, 0.8633], ["O", 0.3669, 0.3427, 0.6666], ["O", 0.2464, 0.7816, 0.9195]]}, "run_times": ["r²SCAN and HSE06 on the channel's crystal in our DFT code (8 atoms): 279 s on 16 vCPUs (AMD EPYC).", "melt, quench and vibrations of the glass with PET-MAD, 6 runs (132 atoms): 2,787 to 2,950 s each on 4 vCPUs (AMD EPYC).", "r²SCAN relaxation of the glass in our DFT code, 6 runs (132 atoms): 144 to 952 s each on 16 vCPUs (AMD EPYC, Intel Xeon).", "levels of the glass in our DFT code, once with HSE06 and twice with dielectric-dependent PBE0, 6 runs (132 atoms): 293 to 838 s each on 16 vCPUs (AMD EPYC, Intel Xeon).", "melt and quench of the insulator on the channel with PET-MAD, 10 runs (287 atoms): 666 to 1,872 s each on 16 vCPUs (AMD EPYC, Intel Xeon).", "r²SCAN relaxation of the stack in our DFT code, 10 runs (287 atoms): 235 to 512 s each on 16 vCPUs (AMD EPYC, Intel Xeon)."]}